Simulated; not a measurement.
{"formula": "MgGa2F6", "space_group": "C2/c", "property": "band gap under pressure", "method": {"name": "r²SCAN, from cells of slightly less and more volume with the shape and atoms relaxed, at 0 K", "program": "dft", "known_error": "In our tests of r²SCAN on nine mostly stiff crystals without moments, the gap's dE/d ln V was on average 1.0 eV from the measured one and its dE/dP 7 meV per GPa, though a soft crystal's error per GPa can be many times that."}, "notes": ["The remaining notes are on the crystal's structure and ground state.", "The gap of a halide in r²SCAN is typically 25 to 35% too narrow, by our tests."], "values": {"gap_slope_with_pressure_meV_per_GPa": 119, "gap_slope_with_log_volume_eV": -2.79, "least_direct_gap_slope_with_log_volume_eV": -2.69, "hydrostatic_bulk_modulus_GPa": 23.4}, "structure": {"cell": {"a": 14.143, "b": 8.309, "c": 4.735, "beta": 107.28}, "sites": [["Mg", "4e", 0, 0.121, 0.25], ["Ga", "8f", 0.1977, 0.151, 0.8464], ["F", "8f", 0.0816, 0.0764, 0.9839], ["F", "8f", 0.095, 0.2447, 0.5397], ["F", "8f", 0.2571, 0.4413, 0.4581]], "relaxed_in": "r²SCAN", "starting_structure": "a calculated one from the Alexandria database"}, "ground_state": {"method": "r²SCAN", "program": "dft", "energy_above_hull_meV_per_atom": 94, "band_gap_eV": 4.65, "magnetic_order": "none"}, "notes_on_the_results": {"notes": ["With 2% less and more volume (steps of 0.02 in ln V), and the shape and atoms relaxed, the pressure changes by +0.48 and −0.45 GPa, which is a bulk modulus of 23.4 GPa. Each 1% of volume changes a by 0.02%, b by 0.82% and c by 0.23%, and the angles too.", "The r²SCAN gap changes by +53 meV when squeezed and by −58 meV when stretched, so dE/d ln V is −2.79 eV and dE/dP is 119.1 meV per GPa.", "The least direct gap changes by +51 meV when squeezed and by −57 meV when stretched, so its dE/d ln V is −2.69 eV and its dE/dP is 115.1 meV per GPa."]}, "run_times": {"this_property": ["r²SCAN relaxation in a fixed cell, 9 runs (18 atoms, 144 k-points): from 14 s (2 steps) to 30 s (4 steps) on 16 vCPUs (AMD EPYC), summing to 3.1 min.", "r²SCAN single point with band energies, 3 runs (18 atoms, bands at 51 k-points): from 7 s (45 k-points) to 8 s (36 k-points) on 16 vCPUs (AMD EPYC), summing to 22 s.", "Together these used 55 vCPU-minutes."]}}